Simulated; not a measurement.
{"formula": "Cu5SnO4(BO3)2", "space_group": "P2_1/c", "property": "electric field gradients and quadrupole couplings", "method": {"name": "r²SCAN+U (U = 3 eV on Cu)", "program": "dft", "known_error": "In our tests on 74 crystals, none a known magnet or with a U, 83 quadrupole couplings lay typically 10% from the measured ones, but small ones can be far off, and in four salts with nearly degenerate d orbitals Fe's Mössbauer splittings were mostly 1.6 to 3 times too large."}, "notes": ["The gradients are for atoms at rest. Vzz is the tensor's principal value of largest size. A coupling is the size of eQVzz/h, for the isotope's tabulated quadrupole moment Q (Stone, IAEA, INDC(NDS)-0833, 2021). A site's number counts its element's sites in the structure's order.", "Spin–orbit coupling is left out, which can move the gradients at and beside Sn. In our tests it moved some heavy elements' by next to nothing, and Bi's in Bi₂Se₃ by over half.", "The gradients are those of the magnetic state, whose order, uneven filling of the orbitals or slight distortion can give a site a gradient or an asymmetry that the structure's symmetry forbids. Where it makes a site's atoms differ, the largest is given. An NQR line leaves out the hyperfine field of that order, which would split it.", "The remaining notes are on the crystal's structure and ground state.", "In our tests on ten oxides and oxychlorides of divalent Cu, the gap in r²SCAN with a U missed measured ones by 0.4 eV on average, and was from 1.0 too narrow to 0.4 too wide.", "r²SCAN+U can choose the wrong magnetic order, or give one to a crystal that really has none."], "caution": "Some of these results are doubtful; see the notes after them.", "structure": {"cell": {"a": 6.369, "b": 9.556, "c": 12.185, "beta": 93.67}, "sites": [["Cu", "2a", 0, 0, 0], ["Cu", "2b", 0.5, 0, 0], ["Cu", "4e", 0.0221, -0.0006, 0.2806], ["Cu", "4e", 0.2123, 0.7324, 0.6233], ["Cu", "4e", 0.2564, 0.5188, 1.0002], ["Cu", "4e", 0.4658, 0.5222, 0.2245], ["Sn", "4e", 0.2841, 0.2359, 0.8776], ["B", "4e", 0.1893, 0.7238, 0.3668], ["B", "4e", 0.309, 0.2462, 0.1299], ["O", "4e", 0.021, 0.1051, 0.8553], ["O", "4e", 0.0853, 0.1088, 0.4131], ["O", "4e", 0.1702, 0.6568, 0.2662], ["O", "4e", 0.186, 0.6513, 0.4647], ["O", "4e", 0.2188, 0.6336, 0.8667], ["O", "4e", 0.2861, 0.112, 0.6296], ["O", "4e", 0.318, 0.1722, 0.2271], ["O", "4e", 0.317, 0.1655, 0.037], ["O", "4e", 0.4402, 0.6374, 0.0937], ["O", "4e", 0.506, 0.5817, 0.6441]], "relaxed_in": "r²SCAN+U (U = 3 eV on Cu)", "starting_structure": "a calculated one from the Open Quantum Materials Database"}, "values": {"sites": {"Cu1": {"Vzz_1e21_V_per_m2": -13.6, "asymmetry": 0.06, "Vzz_axis": "at 89° to its shortest bond (to O)", "isotope": "63Cu", "quadrupole_coupling_size_MHz": 72.5, "highest_NQR_line_MHz": 36.3}, "Cu2": {"Vzz_1e21_V_per_m2": -15.6, "asymmetry": 0.42, "Vzz_axis": "at 88° to its shortest bond (to O)", "isotope": "63Cu", "quadrupole_coupling_size_MHz": 83.0, "highest_NQR_line_MHz": 42.7}, "Cu3": {"Vzz_1e21_V_per_m2": -13.4, "asymmetry": 0.09, "Vzz_axis": "at 86° to its shortest bond (to O)", "isotope": "63Cu", "quadrupole_coupling_size_MHz": 71.1, "highest_NQR_line_MHz": 35.6}, "Cu4": {"Vzz_1e21_V_per_m2": -16.8, "asymmetry": 0.59, "Vzz_axis": "at 87° to its shortest bond (to O)", "isotope": "63Cu", "quadrupole_coupling_size_MHz": 89.1, "highest_NQR_line_MHz": 47.1}, "Cu5": {"Vzz_1e21_V_per_m2": -11.1, "asymmetry": 0.2, "Vzz_axis": "at 90° to its shortest bond (to O)", "isotope": "63Cu", "quadrupole_coupling_size_MHz": 59.0, "highest_NQR_line_MHz": 29.7}, "Cu6": {"Vzz_1e21_V_per_m2": -14.3, "asymmetry": 0.36, "Vzz_axis": "at 89° to its shortest bond (to O)", "isotope": "63Cu", "quadrupole_coupling_size_MHz": 75.9, "highest_NQR_line_MHz": 38.8}, "Sn": {"Vzz_1e21_V_per_m2": -11.9, "asymmetry": 0.6}, "B1": {"Vzz_1e21_V_per_m2": 2.58, "asymmetry": 0.03, "isotope": "11B", "quadrupole_coupling_size_MHz": 2.53, "highest_NQR_line_MHz": 1.27}, "B2": {"Vzz_1e21_V_per_m2": 2.56, "asymmetry": 0.18, "isotope": "11B", "quadrupole_coupling_size_MHz": 2.51, "highest_NQR_line_MHz": 1.26}, "O1": {"Vzz_1e21_V_per_m2": -2.9, "asymmetry": 0.58, "isotope": "17O", "quadrupole_coupling_size_MHz": 1.8, "highest_NQR_line_MHz": 0.51}, "O2": {"Vzz_1e21_V_per_m2": -4.72, "asymmetry": 0.72, "isotope": "17O", "quadrupole_coupling_size_MHz": 2.92, "highest_NQR_line_MHz": 0.81}, "O3": {"Vzz_1e21_V_per_m2": -4.97, "asymmetry": 0.93, "isotope": "17O", "quadrupole_coupling_size_MHz": 3.08, "highest_NQR_line_MHz": 0.823}, "O4": {"Vzz_1e21_V_per_m2": 6.04, "asymmetry": 0.79, "isotope": "17O", "quadrupole_coupling_size_MHz": 3.74, "highest_NQR_line_MHz": 1.02}, "O5": {"Vzz_1e21_V_per_m2": -5.36, "asymmetry": 0.74, "isotope": "17O", "quadrupole_coupling_size_MHz": 3.32, "highest_NQR_line_MHz": 0.917}, "O6": {"Vzz_1e21_V_per_m2": 5.39, "asymmetry": 0.74, "isotope": "17O", "quadrupole_coupling_size_MHz": 3.33, "highest_NQR_line_MHz": 0.922}, "O7": {"Vzz_1e21_V_per_m2": -5.6, "asymmetry": 0.84, "isotope": "17O", "quadrupole_coupling_size_MHz": 3.47, "highest_NQR_line_MHz": 0.94}, "O8": {"Vzz_1e21_V_per_m2": 6.01, "asymmetry": 0.77, "isotope": "17O", "quadrupole_coupling_size_MHz": 3.72, "highest_NQR_line_MHz": 1.02}, "O9": {"Vzz_1e21_V_per_m2": 3.39, "asymmetry": 0.68, "isotope": "17O", "quadrupole_coupling_size_MHz": 2.1, "highest_NQR_line_MHz": 0.586}, "O10": {"Vzz_1e21_V_per_m2": -5.59, "asymmetry": 0.22, "isotope": "17O", "quadrupole_coupling_size_MHz": 3.46, "highest_NQR_line_MHz": 1.03}}}, "ground_state": {"method": "r²SCAN+U", "program": "dft", "energy_above_hull_meV_per_atom": 22, "magnetic_order": "ferrimagnetic", "kind_of_order_is_decided_in_this_method": false}, "notes_on_the_results": {"notes": ["By Löwdin's projections, Cu2's d orbitals hold 9.27 electrons, and dxy + dx²−y² − (dxz + dyz)/2 − dz² is −0.64, with z along the axis of Vzz; Cu4's d orbitals hold 9.27 electrons, and dxy + dx²−y² − (dxz + dyz)/2 − dz² is −0.63, with z along the axis of Vzz; Cu6's d orbitals hold 9.27 electrons, and dxy + dx²−y² − (dxz + dyz)/2 − dz² is −0.63, with z along the axis of Vzz. These counts move charge from anions to cations, so they compare only between sites with like neighbours, and to about 0.03 electron. A positive imbalance makes Vzz more positive, but uneven p orbitals, which aren't counted, often outweigh it.", "Where the asymmetry is near 1, Vzz's sign and axis say little.", "The remaining notes are on the crystal's structure and ground state.", "The magnetic order is undecided, since the lowest states are too close to rank with confidence.", "The electrons with a U may settle in several states, and this is the lowest that a search found in this cell."]}, "run_times": {"this_property": ["r²SCAN+U single point with electric field gradients (72 atoms, 60 k-points, spin-polarised): 5.0 min on 16 vCPUs (AMD EPYC).", "r²SCAN+U single point (72 atoms, 60 k-points, spin-polarised): 6.5 min on 16 vCPUs (AMD EPYC).", "Together these used 3.1 vCPU-hours."]}}